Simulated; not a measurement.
{"property": "how strain changes a hop's barrier", "host": "zinc-blende ZnTe", "formula": "ZnTe", "defect": "an interstitial Si", "symbol": "Si_i", "method": "Plane-wave PAW DFT, in a supercell of 256 sites with one k-point away from Γ, Gaussian smearing of 0.01 eV and no symmetry, at 0 K and without vibrations, dispersion or spin–orbit coupling. The starts are the lowest form and the highest saddle of the lowest path for long-range travel that a search with elastic bands had found in r²SCAN, without strain and with an older build. r²SCAN relaxed the atoms to 0.005 eV/Å without strain, and to 0.01 at each strain of the series. The saddle, to twice those forces, came from a minimum-mode search that tested its curvature and order once but not its ends, and was mostly followed by relaxations across that mode and our own Newton steps along it. HSE06 and PBEsol each moved the atoms again, without strain. Each method has its own lattice and elastic constants, and its cutoff's middle is 450 eV in r²SCAN, 390 eV in HSE06 and 390 eV in PBEsol. Each relaxed cell was searched for lower electronic states. A strained one starts from the unstrained structure and magnetic order, so another form may come lower under strain. Dipoles come from the stress less the perfect supercell's, averaged over the defect's own symmetry. Charged formation energies have Kumagai and Oba's correction, with r²SCAN's static permittivity and its slope in the strain. Their dipoles take the band edge's own slope, in place of the program's estimated offset. A barrier is a plain difference of energies.", "known_error": "This kind missed its check against measurements. The main methods missed five measured migration volumes, all small, by 93% of their mean size on average. Only one was in a host with a gap, germanium, where r²SCAN has the right sign but over twice the size. No saddle's anisotropy was checked. A migration volume can depend on the supercell's size, mostly in oxides and Ge. In r²SCAN a larger supercell changed 13 of 77 migration volumes by over 10% and 0.5 Å³, with a median of 19% among those. Ten of them were among the 32 in oxides, and two among the five in Ge.", "definitions": "Strain and stress are positive in tension. The conventional cell's a lies along x and its b in the plane of x and y, and tensors are listed as xx, yy, zz, yz, xz and xy. The elastic dipole is minus the formation energy's slope in the strain, with the atoms' chemical potentials fixed. The relaxation volume is that energy's slope in the pressure, where 1 Å³ is 6.24 meV/GPa. It's the crystal's change of volume at a fixed number of sites. An atom's listed neighbours are only its nearest, and may leave out bonds that are over about a tenth longer. A charged defect's values depend on where its electrons go, and have the Fermi level tied to the valence band's top unless they name the conduction band. Where a strain splits either edge, dipoles and slopes take its mean. The barrier is the saddle's energy over the lowest form's, which needn't lie beside it, and leaves out the defect's formation. The migration dipole is the saddle's less the mean over the lowest form's orientations, and a positive migration volume means that pressure raises the barrier. Under biaxial strain the crystal is a film on the named plane with a free face, and under uniaxial stress a bar along the named direction with free sides, both by linear elasticity. Slopes are for the printed orientation under each equivalent plane or direction. The series takes at each sign the one that lowers the energy most, as if the defect could turn, and does so for the form and the saddle separately, so it gives the easiest copy of this hop, which needn't be enough for long-range travel. The barrier's slopes hold only while a strain splits the lowest form's orientations by less than kT.", "notes": ["Another path's top lay within 0.15 eV of this saddle, and could come lower under strain.", "This charge needn't be the stable one at a given Fermi level."], "host_crystal": {"space_group": "F-43m", "a_b_c_Å": {"r²SCAN": [6.114, 6.114, 6.114], "HSE06": [6.146, 6.146, 6.146], "PBEsol": [6.066, 6.066, 6.066]}, "volume_per_atom_Å3": {"r²SCAN": 28.57, "HSE06": 29.02, "PBEsol": 27.9}, "bulk_modulus_GPa": {"r²SCAN": 50, "HSE06": 48, "PBEsol": 50}, "elastic_constants_in_r²SCAN_GPa": {"C11": 72, "C12": 39, "C44": 34}, "band_gap_eV": {"r²SCAN": 1.8, "HSE06": 2.16, "PBEsol": 1.24}, "gap_under_pressure_meV_per_GPa": {"r²SCAN": 101.0, "HSE06": 109.3, "PBEsol": 94.1}}, "lowest_form": {"charge": 2, "net_spin_μB": 0, "structure_in_r²SCAN": {"point_group_within_0.04_Å": "-43m", "in_words": "One Si lies between the sites, with 4 Zn at 2.81 to 2.83 Å and 6 Te at 3.05 to 3.08 Å.", "nearest_atoms_Å": ["Si 0.00 0.00 0.00", "Zn -1.62 -1.62 -1.63", "Zn 1.64 -1.62 1.63", "Zn -1.61 1.64 1.63", "Zn 1.64 1.64 -1.62", "Te -3.05 0.01 0.00", "Te 0.01 -3.06 0.00", "Te 0.01 0.01 -3.06", "Te 0.01 3.08 0.00", "Te 0.01 0.01 3.07", "Te 3.08 0.01 0.00"]}, "Bader_charges_and_volumes_in_r²SCAN": "Si +0.38 e and 18.6 Å³; the perfect host's Te -0.61 e and 40.1 Å³; the perfect host's Zn +0.61 e and 17.0 Å³", "elastic_dipole_eV": {"r²SCAN": [7.5, 7.5, 7.5, 0.0, 0.0, 0.0], "HSE06": [6.9, 6.9, 6.9, 0.0, 0.0, 0.0], "PBEsol": [7.2, 7.2, 7.2, 0.0, 0.0, 0.0]}, "relaxation_volume_Å3": {"r²SCAN": 24.1, "HSE06": 23.2, "PBEsol": 22.9}, "relaxation_volume_with_the_Fermi_level_at_the_conduction_band_Å3": {"r²SCAN": 56.4, "HSE06": 58.2, "PBEsol": 53.0}}, "saddle": {"charge": 2, "net_spin_μB": 0, "structure_in_r²SCAN": {"point_group_within_0.04_Å": "3m", "in_words": "One Si lies between the sites, with 1 Zn at 2.30 Å and 3 Te at 2.59 Å. One Zn has 1 Si at 2.30 Å and 1 Te at 2.43 Å, and lies 0.95 Å from a site of Zn, which in the perfect crystal has 4 neighbours at a mean 2.65 Å. The host's other largest moves are Te by 0.73 Å.", "nearest_atoms_Å": ["Zn -0.67 -0.67 -0.67", "Si 0.67 0.67 0.67", "Te -2.07 -2.07 -2.07", "Te 1.54 -1.61 1.54", "Te -1.61 1.54 1.54", "Te 1.54 1.54 -1.61"]}, "Bader_charges_and_volumes_in_r²SCAN": "Si +0.41 e and 19.4 Å³; Zn +0.26 e and 22.8 Å³", "elastic_dipole_eV": {"r²SCAN": [12.0, 12.0, 12.0, 3.7, 3.7, 3.7], "HSE06": [11.3, 11.3, 11.3, 3.6, 3.6, 3.6], "PBEsol": [11.6, 11.6, 11.6, 3.6, 3.6, 3.6]}, "relaxation_volume_Å3": {"r²SCAN": 38.5, "HSE06": 38.3, "PBEsol": 36.8}, "relaxation_volume_with_the_Fermi_level_at_the_conduction_band_Å3": {"r²SCAN": 70.9, "HSE06": 73.3, "PBEsol": 66.9}}, "hop": {"largest_moves_between_its_ends": "Si by (-1.1, -1.4, -1.6) Å, Zn by (0.1, -1.0, -1.9) Å and Te by (-0.6, -0.6, -0.5) Å", "barrier_eV": {"r²SCAN": 1.09, "HSE06": 1.13, "PBEsol": 1.35}, "migration_dipole_eV": {"r²SCAN": [4.5, 4.5, 4.5, 3.7, 3.7, 3.7], "HSE06": [4.5, 4.5, 4.5, 3.6, 3.6, 3.6], "PBEsol": [4.4, 4.4, 4.4, 3.6, 3.6, 3.6]}, "migration_volume_Å3": {"r²SCAN": 14.5, "HSE06": 15.1, "PBEsol": 13.9}, "slopes_of_the_barrier": {"meV_per_%_of_biaxial_strain": {"(0 0 1), (0 1 0), (1 0 0)": {"r²SCAN": -41, "HSE06": -41, "PBEsol": -39}}, "meV_per_%_of_strain_under_uniaxial_stress": {"[1 1 0], [0 1 1], [1 0 1]": {"r²SCAN": -58, "HSE06": -57, "PBEsol": -55}, "[1 -1 0], [1 0 -1], [0 1 -1]": {"r²SCAN": 17, "HSE06": 16, "PBEsol": 17}}}, "classical_rates_with_an_assumed_prefactor_of_1e13_per_s": {"at_400_°C": {"log10_of_hops_per_s": {"r²SCAN": 4.8, "HSE06": 4.5, "PBEsol": 2.9}, "factor_at_1_GPa_of_pressure": {"r²SCAN": 0.21, "HSE06": 0.2, "PBEsol": 0.22}, "range_of_the_methods_in_decades": 2.0}}}, "agreement_of_the_methods": "Each of the defect's volumes and slopes has 3 methods. Of the 8 that aren't close to zero, they agree on every sign, and their range is a median 6% of the largest size.", "series_in_r²SCAN": {"hydrostatic_pressure": {"volume_change_%": [-1.5, 0.0, 1.5], "pressure_GPa": [0.77, 0.0, -0.72], "lowest_form": {"mean_distance_from_Si_to_its_4_nearest_Zn_Å": [2.809, 2.822, 2.835]}, "saddle": {"mean_distance_from_Si_to_its_1_nearest_Zn_Å": [2.295, 2.303, 2.309]}, "barrier_eV": [1.159, 1.092, 1.025]}, "biaxial_strain_on_(0 0 1)_unless_another_is_named": {"strain_%": [-2.0, -1.0, 0.0, 1.0, 2.0], "stress_GPa": [-1.47, -0.71, 0.0, 0.66, 1.27], "volume_change_per_unit_strain": 0.91, "lowest_form": {"mean_distance_from_Si_to_its_4_nearest_Zn_Å": [2.806, 2.814, 2.822, 2.83, 2.837]}, "saddle": {"mean_distance_from_Si_to_its_1_nearest_Zn_Å": [2.293, 2.298, 2.303, 2.308, 2.313]}, "barrier_eV": [1.161, 1.13, 1.092, 1.048, 0.997]}, "uniaxial_stress_along_[1 1 0]_unless_another_is_named": {"strain_%": [-1.0, 0.0, 1.0], "stress_GPa": [-0.69, 0.0, 0.66], "volume_change_per_unit_strain": 0.45, "lowest_form": {"mean_distance_from_Si_to_its_4_nearest_Zn_Å": [2.818, 2.822, 2.826]}, "saddle": {"direction": ["[1 -1 0]", null, "[1 1 0]"], "mean_distance_from_Si_to_its_1_nearest_Zn_Å": [2.305, 2.303, 2.31]}, "barrier_eV": [1.074, 1.092, 1.033]}}, "run_times": ["r²SCAN relaxation and search for lower states of the perfect supercell, in the DFT code (256 atoms): 494 s on 32 vCPUs (AMD EPYC).", "r²SCAN relaxation and search for lower states, in the DFT code (257 atoms): 625 s on 32 vCPUs (AMD EPYC 9755).", "r²SCAN relaxations and searches for lower states under strain of the perfect supercell, in the DFT code, 4 runs (256 atoms): 1,006 to 2,135 s each on 32 vCPUs (AMD EPYC 9755).", "r²SCAN relaxations and searches for lower states under strain, in the DFT code (257 atoms): 5,293 s on 32 vCPUs (AMD EPYC 9755).", "r²SCAN saddle search and search for lower states, in the DFT code (257 atoms): 3,790 s on 32 vCPUs (AMD EPYC 9755).", "r²SCAN saddle searches and searches for lower states under strain, in the DFT code (257 atoms): 10,906 s on 32 vCPUs (AMD EPYC 9755).", "HSE06 relaxation and search for lower states of the perfect supercell, in the DFT code (256 atoms): 110 s on one H100.", "HSE06 relaxation and search for lower states, in the DFT code (257 atoms): 119 s on one H100.", "HSE06 saddle search and search for lower states, in the DFT code (257 atoms): 123 s on one H100.", "PBEsol relaxation and search for lower states of the perfect supercell, in the DFT code (256 atoms): 418 s on 32 vCPUs (AMD EPYC 9755).", "PBEsol relaxation and search for lower states, in the DFT code (257 atoms): 415 s on 32 vCPUs (AMD EPYC 9755).", "PBEsol saddle search and search for lower states, in the DFT code (257 atoms): 760 s on 32 vCPUs (AMD EPYC 9755)."]}